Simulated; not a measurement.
{"step": "SiH2F2* → SiH2F* + F*", "face": "Ir(100)", "about": "Part of a network of reactions for the thermal atomic layer deposition of Ir on itself. The slab was cut from the crystal at rev-vdW-DF2's lattice (a = 3.859 Å), and is 7.7 Å thick, with its lowest 60% of atoms held. In rev-vdW-DF2 its surface energy is 22% above that of the lowest face that was tried, (111). In rev-vdW-DF2's tests of this slab with Cl, CO and an adatom, a finer k-mesh than the energies' moved an energy of adsorption by up to 0.009 eV (0.5%), a wider cell (where the site was the same) by 0.02 eV (0.9%), and more held layers by 0.06 eV (3.3%), where the percentages are of those energies' mean size. This face is as it was cut. A real clean Ir(100) takes on a denser, nearly hexagonal top layer, which many adsorbates undo, and which wasn't calculated.", "method": "Plane-wave PAW DFT in our DFT code. rev-vdW-DF2 made the structures and vibrations, from starts that learned potentials proposed, and r²SCAN+rVV10, optB88-vdW and RPBE are single points on those structures. optB88-vdW is close kin to rev-vdW-DF2, so their agreement shows little, and RPBE has no dispersion, so it binds large fragments too weakly. A star marks what is adsorbed. Each fragment is alone in its cell on a clean face, where a film that grows is crowded and rough. Energies are electronic, with no zero-point energy unless they say so. The slab is Ir80, with its lowest 48 atoms held, in a cell of 1.19 nm² by 25 Å, with a dipole correction. Its k-mesh is 2×2 shifted for structures and 3×3 shifted for energies, which are extrapolated from a Gaussian smearing of 0.2 eV. Each energy had a search for lower electronic states. rev-vdW-DF2's also tested for a magnet, and the other methods have spin only where it found one. Wavenumbers are with the slab held still, so by the reduced mass the stretch of a bond to one of its atoms is too low, by up to about half where that atom is much the lighter. Reactants and products are each at their lowest found, and apart, from runs that aren't among those timed here. For a metal complex that any cycle doses, a whole silane, H2, O2, O3 and N2O, that is only among the forms in which it lands from the gas. Free molecules and solids were relaxed in rev-vdW-DF2 too, in cells and meshes of their own, and each method has one cutoff for them and the slab. Atoms count as bonded within 1.22 times the sum of their covalent radii plus 0.1 Å, and hollows of different stacking aren't told apart.", "search": "The learned potential PET-MAD began 36 scans and 80 guesses with the bonds half made, and refined the lowest. Another learned potential climbed from 32 copies of the lowest tops. DFT tried 4 of the lowest paths, and a lower one may exist. Moves between sites and conformers are taken to be faster than the step. One calculator jumped between all these structures, which is the likely cause of any warning on its trajectory's energy.", "known_errors": ["Against 15 barriers of small molecules on Ru, Rh, Ir and NiAl, derived from measurements (three are those of functionals that match molecular beams, one of them RPBE), the mean absolute error was 0.41 eV (46% of the mean size) in rev-vdW-DF2, 0.50 (55%) in r²SCAN+rVV10, 0.35 (39%) in optB88-vdW and 0.16 (18%) in RPBE. On average rev-vdW-DF2 put the 7 from the gas 0.56 eV (77%) too low, the 5 splittings on the surface 0.29 eV (31%) too low and the 3 recombinations 0.28 eV (22%) too high. In rev-vdW-DF2, 29 differences between them of over 0.2 eV (0.87 on average) were 58% off, and 86% had the right sign. So rev-vdW-DF2 missed our pass mark (0.2 eV and 25%, with differences under 50% off and 85% right in sign). RPBE met it. Trends between faces are barely tested. No measured case had a halogen, a precursor or a large ligand, or was on Mo or a silicide.", "A random 162 steps were searched again on PET-MAD alone, about three times as hard and from another seed. In rev-vdW-DF2 its top was over 0.1 eV lower (about 14% of a typical barrier) in 24, and that much higher in 11. Only 10 of the lower ones were converged saddles that lead to the products, and those were at most 0.5 eV lower.", "As a test of the program alone, VASP made r²SCAN+rVV10 single points on the same structures for 1099 steps of smaller fragments without spin. Its barriers differed from our DFT code's by a mean 0.004 eV (0.6% of their mean size), and by at most 0.03."], "outcome": "On the lowest proposed path DFT couldn't converge this step's saddle, so the barrier is only an estimate, which may be too high or too low. The top is no stationary point: DFT relaxed it with its reacting coordinates held where PET-MAD's path was highest, and with springs on any other bond within the adsorbate that was about to part. Its distances from the slab were held too, as a first relaxation slid away from that point or was otherwise unsound. ", "in_rev-vdW-DF2": {"apart": {"F*": "F to 2 Ir"}, "at_the_top": {"bonds_to_the_slab_Å": "none, and the nearest contact is 2.61 Å", "own_bonds_Å": {"F1–Si2": 1.6, "Si2–H3": 1.5, "Si2–H4": 1.49, "Si2–F5": 1.59}, "bader_charge_e": -0.02, "bader_charges_e": {"F1": -0.86, "Si2": 2.97, "H3": -0.64, "H4": -0.65, "F5": -0.84}, "work_function_eV": {"clean": 5.81, "with_it": 5.81}, "largest_move_of_a_slab_atom_Å": 0.02, "wavenumbers_cm-1": "53i 47i 24 45 64 87 303 659 670 795 811 888 912 2085 2144", "structure_Å": "F1 0.00 0.00 2.73; Si2 0.49 1.47 3.14; H3 -0.51 2.44 2.60; H4 1.88 1.68 2.65; F5 0.50 1.54 4.73"}}, "notes": ["SiH2F2* has no energy, as it relaxed to SiF2* + 2 H*.", "SiH2F* has no energy, as it relaxed to SiF* + 2 H*."], "doubts": ["Some of these results are doubtful; see the notes after them."], "notes_on_the_results": {"doubts": ["On PET-MAD the molecule broke as it landed in 75 of 112 tries, so it probably also has a faster way to split than this one."]}, "run_times": ["a search for a fragment's poses with the learned potential PET-MAD (85 atoms): 766 s on 16 vCPUs (AMD EPYC).", "a search for a step's saddles with the learned potential PET-MAD (85 atoms): 3,025 s on 16 vCPUs (AMD EPYC).", "rev-vdW-DF2 search for a saddle and its ends in our DFT code, with the learned potential PET-MAD choosing the steps (85 atoms): 4,425 s on 16 vCPUs (Intel Xeon).", "rev-vdW-DF2 relaxation of a slab in our DFT code (80 atoms): 58 s on 16 vCPUs (Intel Xeon).", "rev-vdW-DF2 single point on a slab in our DFT code, with a search for lower electronic states, 3 runs (80 to 85 atoms): 29 to 1,000 s each on 16 vCPUs (AMD EPYC, Intel Xeon).", "r²SCAN+rVV10 single point on a slab in our DFT code, with a search for lower electronic states, 2 runs (80 to 85 atoms): 193 to 443 s each on 16 vCPUs (AMD EPYC, Intel Xeon).", "optB88-vdW single point on a slab in our DFT code, with a search for lower electronic states, 2 runs (80 to 85 atoms): 49 to 243 s each on 16 vCPUs (AMD EPYC, Intel Xeon).", "RPBE single point on a slab in our DFT code, with a search for lower electronic states, 2 runs (80 to 85 atoms): 49 to 56 s each on 16 vCPUs (AMD EPYC).", "searches for saddles and their ends with a learned potential, and not DFT (85 atoms): 9 s on one shared H100.", "rev-vdW-DF2 relaxation of a held top in our DFT code, with the learned potential PET-MAD choosing the steps (85 atoms): 90 s on 16 vCPUs (AMD EPYC).", "rev-vdW-DF2 force constants of an adsorbate by finite differences in our DFT code (85 atoms): 698 s on 16 vCPUs (Intel Xeon)."]}